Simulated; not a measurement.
{"formula": "BiAlO3", "space_group": "R3m", "property": "Seebeck coefficient against doping and temperature", "of": {"carriers": "electrons"}, "method": {"name": "Boltzmann equation at a constant relaxation time, on HSE06's bands with spin–orbit coupling, as our own script fitted them to its levels and r²SCAN's", "program": "The DFT code and BoltzTraP2 26.3.1", "known_error": "In our only tests with gaps over 1 eV in r²SCAN, on three oxides and TiCoSb, whose gaps reach 2.2 eV, it fell short of all 14 measured coefficients, typically by a third."}, "notes": ["BoltzTraP2 interpolated the bands from 655 k-points that symmetry leaves distinct, and misses further points near the edges by about 1 meV.", "Each mass is that of one parabolic band with as many electrons and the same conductivity or Seebeck coefficient.", "The values without an axis are for grains of all orientations side by side.", "While one sign of carrier conducts, the coefficient depends on how the relaxation time changes with energy, and not on its length. The second set of values has scattering in proportion to the density of states, which in doped crystals missed measurements by more, nearly always falling short, and sometimes had the wrong sign.", "The highest power factor is sought among the dopings of 10¹⁷ to 10²¹ per cm³ that give the coefficient the carriers' own sign, and leave the Fermi level within 0.5 eV of the gap.", "Doping only moves the Fermi level in the static crystal's bands, which is crude at 10²¹ per cm³. Phonon drag and polarons are left out, and whether the crystal can be so doped or so heated isn't calculated.", "The remaining notes are on the crystal's structure and ground state.", "A measured crystal that otherwise matches it is reported with a distortion to a lower symmetry, which the calculated one lacks.", "The measured crystal that matches it was made under high pressure, and may be only metastable at normal pressure.", "With spin–orbit coupling a gap in r²SCAN is usually too narrow, so it needn't be nearer the real one than the gap without."], "caution": "The crystal's structure or ground state is in some doubt; see the notes after the results.", "values": {"net_doping_per_cm3": [1e+18, 1e+19, 1e+20, 1e+21], "seebeck_coefficient_microvolt_per_K": {"300 K": [-472, -275, -103, -25], "600 K": [-556, -359, -172, -50], "900 K": [-608, -411, -219, -74]}, "seebeck_coefficient_with_scattering_by_density_of_states_microvolt_per_K": {"300 K": [-436, -239, -72, -7], "600 K": [-511, -314, -129, -16], "900 K": [-557, -359, -169, -27]}, "seebeck_coefficient_by_axis_microvolt_per_K": {"a": {"300 K": [-470, -273, -102, -25], "600 K": [-555, -358, -171, -51], "900 K": [-608, -410, -219, -76]}, "c": {"300 K": [-477, -280, -105, -24], "600 K": [-559, -362, -173, -47], "900 K": [-609, -412, -219, -70]}}, "conductivity_over_relaxation_time_1e18_per_ohm_m_s": {"300 K": [0.066, 0.67, 6.9, 57], "600 K": [0.067, 0.67, 6.7, 56], "900 K": [0.065, 0.65, 6.5, 54]}, "conductivity_over_relaxation_time_by_axis_1e18_per_ohm_m_s": {"a": {"300 K": [0.073, 0.73, 7.4, 61], "600 K": [0.073, 0.73, 7.2, 60], "900 K": [0.071, 0.71, 7.0, 59]}, "c": {"300 K": [0.053, 0.54, 5.7, 48], "600 K": [0.056, 0.56, 5.6, 46], "900 K": [0.055, 0.55, 5.4, 45]}}, "fermi_level_above_the_conduction_band_bottom_eV": {"300 K": [-0.08, -0.02, 0.08, 0.4], "600 K": [-0.21, -0.09, 0.06, 0.4], "900 K": [-0.36, -0.18, 0.02, 0.38]}, "conductivity_mass_in_electron_masses": {"300 K": [0.43, 0.42, 0.41, 0.5], "600 K": [0.42, 0.42, 0.42, 0.51], "900 K": [0.43, 0.43, 0.44, 0.52]}, "seebeck_mass_in_electron_masses": {"300 K": [0.85, 0.83, 0.8, 0.83], "600 K": [0.81, 0.81, 0.81, 0.84], "900 K": [0.81, 0.81, 0.81, 0.85]}, "highest_power_factor_over_relaxation_time_1e10_W_per_m_K2_s": {"300 K": 7.5, "600 K": 20, "900 K": 36}, "doping_at_that_power_factor_per_cm3": {"300 K": 6e+19, "600 K": 2e+20, "900 K": 3e+20}, "seebeck_coefficient_at_that_power_factor_microvolt_per_K": {"300 K": -132, "600 K": -137, "900 K": -140}, "gap_of_these_bands_eV": 3.71}, "structure": {"cell": {"a": 5.375, "c": 6.728}, "sites": [["Bi", "3a", 0, 0, 0], ["Al", "3a", 0, 0, 0.4416], ["O", "9b", 0.161, 0.839, 0.2483]], "relaxed_in": "r²SCAN", "starting_structure": "a calculated one from the Open Quantum Materials Database"}, "ground_state": {"method": "r²SCAN", "program": "dft", "energy_above_hull_meV_per_atom": 57, "magnetic_order": "none"}, "notes_on_the_results": {"notes": ["The bands are r²SCAN's, corrected by a fit to HSE06's own levels at 82 k-points. Near the edges the fit misses a point that is left out of it by about 7 meV, on average.", "The bands have a gap of 3.71 eV, against a gap of 2.86 eV in r²SCAN with spin–orbit coupling.", "Within 0.3 eV of their bottom, the conduction bands have minima at the zone-boundary point k = (0.5, 0, 0.5) (2 valleys) and at the zone-boundary point k = (0.5, 0, 0.5) (one valley). Here k is in the reciprocal axes of the conventional cell. Valleys with a barrier of under 15 meV between them count as one.", "The remaining notes are on the crystal's structure and ground state.", "The crystal's relaxation began in space group Cm with 5 atoms in the primitive cell, and ended within 0.03 Å of the higher symmetry of space group R3m.", "Another structure of this formula, one built by analogy with a form of BiGaO₃, in space group Pcca, lies 10 meV per atom below the crystal.", "Without spin–orbit coupling, a wide gap in r²SCAN of an oxide of Bi is typically within about 10% of the measured edge of absorption."]}, "run_times": {"this_property": ["r²SCAN+SOC single point with band energies, 4 runs (5 atoms, 144 k-points): from 9 s (bands at 162 k-points) to 16 s (bands at 265 k-points) on 16 vCPUs (AMD EPYC), summing to 46 s.", "r²SCAN+SOC single point with band energies, 2 runs (5 atoms, 144 k-points): 13 s (bands at 34 k-points) and 14 s (bands at 31 k-points) on 4 vCPUs (AMD EPYC).", "Gaussian-process model of a hybrid's correction to the bands, 3 runs: 2 to 3 s each on 4 vCPUs (AMD EPYC), summing to 8 s.", "HSE06+SOC single point with band energies, 2 runs (5 atoms, 108 k-points, light settings): 35 s (bands at 20 k-points) and 50 s (bands at 28 k-points) on 16 vCPUs (AMD EPYC).", "BoltzTraP2, band interpolation and Boltzmann transport (5 atoms, 8 bands, 655 irreducible k-points): 20 s on 4 vCPUs (AMD EPYC).", "BoltzTraP2, band interpolation and search for valleys (5 atoms, 8 bands, 655 irreducible k-points): 14 s on 4 vCPUs (AMD EPYC).", "Together these used 40 vCPU-minutes."]}}